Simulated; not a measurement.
{"formula": "ScHf5N5", "space_group": "C2/m", "property": "optical response and colour of a metal", "method": {"name": "r²SCAN", "program": "dft", "known_error": "In our tests on 21 metals, its reflectance near 633 nm missed the measured one by 4 percentage points in the median, but by 19 to 28 in copper, TiN and AuAl₂, and in an earlier test by 38 in VN."}, "notes": ["The spectrum is that of independent particles, without local fields or spin–orbit coupling. The free electrons' damping isn't calculated, but taken as 0.1 eV. The transitions between bands are smeared by 0.1 eV, and their lifetimes, which would smooth peaks and dips, are left out.", "A reflectance is a flat surface's at normal incidence, and the colour is that of its mirror reflection in daylight. They and ε are means over polarisations. The film is free-standing and has that mean ε, and the sunlight is AM1.5G. The sphere is far smaller than the wavelength, and a value for a range is a mean over photon energy.", "The lowest plasmon is taken as the first energy at which ε₁ rises through zero with an ε₂ under 2, or under 5 if that zero is sharp. The strongest peak of energy loss can lie far higher. Over 8 eV ε₁ often grazes zero, so the plasmon can be many eV wide, and another zero could have counted. Its energy hasn't been tested against measurement."], "values": {"unscreened_plasma_energy_of_free_electrons_eV": 4.12, "least_unscreened_plasma_energy_over_polarisations_eV": 3.82, "polarisation_of_plasmon_and_onset": "in the direction in which the crystal conducts best", "lowest_plasmon_eV": 18.55, "interband_onset_eV": null, "reflectance_percent": {"450 nm": 48, "550 nm": 56, "633 nm": 60, "650 nm": 60}, "permittivity_at_633_nm": {"ε1": -5.7, "ε2": 16}, "interband_ε2": {"0.5 eV": 55, "0.75 eV": 37, "1 eV": 27, "1.25 eV": 30, "1.5 eV": 24, "2 eV": 15, "3 eV": 8.3, "5 eV": 5.3}, "plasmonic_quality_−ε1/ε2_at_633_nm": 0.36, "colour_CIELAB": {"L*": 79, "a*": 1, "b*": 7, "C*": 7}, "sunlight_absorbed_by_an_opaque_piece_percent": 41, "daylight_through_a_10_nm_film_percent": 32, "width_of_hyperbolic_range_eV": 0.0, "absorption_of_a_small_sphere_in_water_um2_per_um3": {"400 to 700 nm": 24, "700 to 1350 nm": 5.2}, "mean_interband_ε2_from_800_to_2500_nm": 33}, "structure": {"cell": {"a": 10.087, "b": 4.537, "c": 6.366, "beta": 108.67}, "sites": [["Sc", "2a", 0, 0, 0], ["Hf", "2c", 0, 0, 0.5], ["Hf", "4i", 0.3309, 0, 0.1636], ["Hf", "4i", 0.3312, 0, 0.6696], ["N", "2b", 0, 0.5, 0], ["N", "4i", 0.1666, 0, 0.332], ["N", "4i", 0.1693, 0, 0.8365]], "relaxed_in": "r²SCAN", "starting_structure": "a calculated one from the Alexandria database"}, "ground_state": {"method": "r²SCAN", "program": "dft", "energy_above_hull_meV_per_atom": 32, "magnetic_order": "none"}, "notes_on_the_results": {"notes": ["The free electrons' plasma energy is 4.12 eV (4.4 nearly perpendicular to the ab plane, 4.1 at 7° from a and 3.8 along b). The plasmon is given for light polarised in the direction in which the crystal conducts best. That polarisation's ε₁ first rises through zero at 3.66 eV, but with an ε₂ of 4.4 that is too damped to count as a plasmon. With such a loss a zero counts only if its width is under a fifth of its energy, and this one's width is 1.37 eV. The lowest zero that is sharp, or has little loss, is the plasmon at 18.55 eV.", "For light polarised in the direction in which the crystal conducts best, the ε₂ of the transitions between bands is already over 1 at 0.3 eV, the lowest energy that is looked at, so no onset is given. A clear window, in which it stays under 1 just above the plasmon, is looked for only where the plasmon lies under 5 eV.", "At 633 nm, by axis, ε is −12 + 12i at 44° from c, −3.4 + 18i at 26° from a and −1.7 + 18i along b. Depending on the polarisation, the reflectance runs from 53 to 70%, a contrast of 16 points by the unrounded values.", "Between 0.5 and 5 eV, a small sphere of it in water absorbs with its most prominent peak at 3.48 eV, where its cross-section for each volume is 54 μm² per μm³ and ε is −1.2 + 5.1i for the polarisation that absorbs most. The sphere's plasmon needs ε₁ near −3.5 and a small ε₂.", "From 0.97 eV to 1.81 eV, ε₁ is negative for one polarisation and positive for another, and that is the widest of several such stretches. But to count as hyperbolic it has to be larger in size than ε₂ in both, and no such range is 0.05 eV wide. Within that stretch it comes nearest at 1.33 eV, where ε is −14 + 41i at 37° from a and 7.0 + 20i along b."]}, "run_times": {"this_property": ["r²SCAN single point with independent-particle optics (11 atoms, 480 k-points, 75 empty bands): 28 min on 16 vCPUs (AMD EPYC)."]}}